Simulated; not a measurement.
{"series": "Splitting the dimer of M(OiPr)3, in the gas", "what_changes": "the central atom, M", "about": "These values are gathered from the members' own records, and the series may have further members that aren't given here. A pair of members is compared in the methods that have both. The methods disagree on it if two put it in opposite orders, each by more than any stated margin, and it's otherwise too close to tell if one is within that margin. Signs are counted likewise. A percentage is null where the mean size is within the margin. Agreement between methods doesn't show that they're right.", "quantities": [{"quantity": "the reaction's enthalpy at 298 K, in kJ/mol", "methods_and_checks": ["Single points, in Gaussian bases, on PBE0-D3(BJ) structures, with shared vibrational and spin–orbit terms. CCSD(T) is in a triple-zeta basis, with MP2's correction to quadruple zeta. A member may never have been made. The check that follows covers only the members that are marked as within it. On 20 measured enthalpies of splitting dimers (halides of Li, Na, K, Al, Ga, In, Sn and Fe, and Al2Me6), ωB97M-V is off by a mean of 5 kJ/mol (3.1%), and passes the marks that were set beforehand."], "members": [{"member": "Sc(OiPr)3", "note": "The dimer is bridged by 2 OiPr.", "ωB97M-V": 286.8, "PBE0-D3(BJ)": 280.3, "r²SCAN-D4": 274.2, "ωB97M(2)": 290.9}, {"member": "Y(OiPr)3", "note": "The dimer is bridged by 2 OiPr.", "ωB97M-V": 287.9, "PBE0-D3(BJ)": 280.0, "r²SCAN-D4": 279.5, "ωB97M(2)": 288.1}, {"member": "La(OiPr)3", "note": "The dimer is bridged by 2 OiPr.", "ωB97M-V": 236.5, "PBE0-D3(BJ)": 219.9, "r²SCAN-D4": 212.4, "ωB97M(2)": 239.3}, {"member": "Lu(OiPr)3", "note": "The dimer is bridged by 2 OiPr.", "ωB97M-V": 317.0, "PBE0-D3(BJ)": 308.7, "r²SCAN-D4": 315.2, "ωB97M(2)": 319.4}, {"member": "B(OiPr)3", "note": "The lowest dimer found is a loose pair, with no bonded bridge.", "ωB97M-V": 33.2, "PBE0-D3(BJ)": 29.0, "r²SCAN-D4": 27.5, "ωB97M(2)": 27.7}, {"member": "Al(OiPr)3", "note": "The dimer is bridged by 2 OiPr.", "ωB97M-V": 290.8, "PBE0-D3(BJ)": 286.7, "r²SCAN-D4": 286.1, "ωB97M(2)": 280.8}, {"member": "In(OiPr)3", "note": "The dimer is bridged by 2 OiPr.", "ωB97M-V": 236.9, "PBE0-D3(BJ)": 219.1, "r²SCAN-D4": 220.4, "ωB97M(2)": 230.3}, {"member": "Sb(OiPr)3", "note": "The dimer is bridged by 2 OiPr.", "ωB97M-V": 65.0, "PBE0-D3(BJ)": 60.0, "r²SCAN-D4": 56.2, "ωB97M(2)": 59.8}, {"member": "Bi(OiPr)3", "note": "The dimer is bridged by 2 OiPr.", "ωB97M-V": 87.4, "PBE0-D3(BJ)": 82.4, "r²SCAN-D4": 79.4, "ωB97M(2)": 83.4}], "agreement": {"margin": 4.0, "all methods": {"on_each_member's_sign": {"agree": 9, "disagree": 0}, "on_each_pair's_order": {"agree": 32, "disagree": 3, "too_close_to_tell": 1}}, "PBE0-D3(BJ) against ωB97M-V": {"on_each_member's_sign": {"agree": 9, "disagree": 0}, "on_each_pair's_order": {"agree": 32, "disagree": 0, "too_close_to_tell": 4}, "mean_difference": -8.38, "mean_absolute_difference_as_percent_of_the_mean_size": 4.1, "mean_absolute_difference_in_changes_between_members_as_percent_of_their_mean_size": 4.5}, "r²SCAN-D4 against ωB97M-V": {"on_each_member's_sign": {"agree": 9, "disagree": 0}, "on_each_pair's_order": {"agree": 32, "disagree": 0, "too_close_to_tell": 4}, "mean_difference": -10.1, "mean_absolute_difference_as_percent_of_the_mean_size": 4.9, "mean_absolute_difference_in_changes_between_members_as_percent_of_their_mean_size": 6.1}, "ωB97M(2) against ωB97M-V": {"on_each_member's_sign": {"agree": 9, "disagree": 0}, "on_each_pair's_order": {"agree": 32, "disagree": 0, "too_close_to_tell": 4}, "mean_difference": -2.42, "mean_absolute_difference_as_percent_of_the_mean_size": 2.2, "mean_absolute_difference_in_changes_between_members_as_percent_of_their_mean_size": 4.7}}}]}